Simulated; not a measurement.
{"property": "XPS core-level shifts at a defect", "host": "bixbyite Y₂O₃", "formula": "Y2O3", "space_group": "Ia-3", "defect": "N on a site of O next to Si on a site of Y", "symbol": "N_O–Si_Y(-2)", "charge": -2, "series": ["Core-level shifts of Si in bixbyite Y₂O₃", "Core-level shifts of N in bixbyite Y₂O₃", "Core-level shifts of the host's atoms around a guest on a site of O next to Si on a site of Y in bixbyite Y₂O₃"], "method": "Every value is calculated by DFT, and not measured, in the plane-wave PAW program VASP 6.6.1. The cell has 160 sites, on a lattice from r²SCAN in our DFT code, with one mean-value k-point, a cutoff of 410 eV and the PAW files N, O, Si_GW and Y_sv. The start is the lowest state of this charge in an earlier search of many sites, shapes and spins, in r²SCAN and HSE06. Its relaxation is in the meta-GGA r²SCAN, as a closed shell. That state's bonds, charges and core levels are used to choose at most three atoms, within 5.5 Å of the defect. On that structure, r²SCAN, the screened hybrid HSE06 and the GGA PBEsol give each one's binding energy as the difference of two total energies (ΔSCF), without and with a whole core hole. Its electron leaves the cell, the valence electrons relax, and the atoms and the other core electrons are held. The hole has no spin, and there is no spin–orbit coupling. Such an energy holds a constant of the PAW file, so only its shift is given, from a reference in the same supercell. Our own code aligns each cell with the perfect one by its far atoms' core levels, and takes out the potential of a charged defect's images, as Kumagai and Oba's point charges (Phys. Rev. B 89, 195205) in the crystal's calculated static permittivity. Bader charges are from critic2, with the smooth valence density summed in the whole density's basins, so they can differ from all-electron ones. The warm-ups start from neutral atoms' density, which in a charged cell draws a harmless warning from VASP's mixer (BRMIX).", "definitions": "A positive shift is to a higher binding energy. It's that between two peaks of one sample, with one Fermi level, in the limit of few defects. A defect that moves the Fermi level also moves all the peaks together, which isn't counted. A charged defect's own potential is counted, with no screening by free carriers or by a nearby defect of the other sign. The initial-state part is from the Kohn–Sham core level in the ground state, and the screening part is the rest, which is negative where the electrons screen the hole better than at the reference. The final state is the one that an SCF with a closed shell reached, and there are no satellites, widths or intensities. Few atoms lie beside a dilute defect, so a shift doesn't show that its peak could be seen. A small v is a vacancy.", "lab_check": "This method missed its lab check, whose mark was a mean miss of 25%. On 36 shifts of a host's atom with one or two known bonds changed, r²SCAN's mean miss was 0.63 eV, or 56% of the measured shifts' mean size (59% in HSE06 and 52% in PBEsol). Of the 34 that were measured at 0.3 eV or more, it gave 33 the right sign and 1 almost no shift, but it gave the smaller shift of Si–H in silicon the wrong sign. All are lines of O, C, Si, Ge or As, so no metal's line was checked, and none was measured at a lone defect in a bulk crystal. They are of the same bond at a surface, at an interface or in a film, where its strain, screening and charge differ. Our shift was too large in 13 of the 14 where our defect was charged (mostly O–H), and too small in 15 of the 22 where it was neutral. On 6 shifts between two forms of a guest, mostly in heavily doped or implanted samples, r²SCAN's mean miss was 2.55 eV (89%), with every sign right. Most of that miss is from two shifts in SiO₂ between forms of opposite charge, which it made about 2.5 times too large.", "known_error": "In our tests in r²SCAN, a cell about twice as large moved 35 shifts at 16 charged defects by a mean 0.02 eV (1.5% of their mean size) and at most 0.08, and 12 shifts at 6 neutral ones by a mean 0.04 eV (6%) and at most 0.15, at a deep defect in silicon. A cutoff of 600 eV with harder PAW files for the light elements moved 20 shifts by a mean 0.01 eV (0.7%). Like atoms' core levels in the perfect cells differ by up to 0.04 eV, and mostly by under 0.01, so a shift of under 0.1 eV means little. Searching 61 defects again, with three times the random moves, found a lower state at 7 of their 183 stable charges (4%).", "notes": ["In our tests on a few gas molecules, the frozen core of this PAW file for Si made Si 2p shifts about 10% larger than all-electron ΔSCF's in PySCF with bonds to F or Cl, and about 20% with bonds to O."], "lines": [{"line": "Si 2p", "atom": "Si1", "which": "the defect's own Si", "neighbours_in_r²SCAN": "1 N at 1.72 Å, 2 O at 1.73 to 1.75 Å and 3 Y at 2.88 to 3.00 Å", "Bader_charge_in_r²SCAN_e": 1.82, "against": "the line of Si_Y(+1) in the same crystal", "shift_eV": {"r²SCAN": -2.97, "HSE06": -2.94, "PBEsol": -2.64}, "agreement_between_methods": "The three methods agree on the sign. They span 0.33 eV, or 12% of their mean size.", "parts_in_r²SCAN_eV": {"initial_state": -2.25, "screening": -0.72}, "alignment_and_images_included_in_r²SCAN_eV": -0.68, "reference_sites_in_r²SCAN": [{"neighbours": "4 O at 1.69 Å", "Bader_charge_e": 3.16}]}, {"line": "N 1s", "atom": "N2", "which": "the defect's own N", "neighbours_in_r²SCAN": "1 Si at 1.72 Å and 3 Y at 2.33 to 2.40 Å", "Bader_charge_in_r²SCAN_e": -2.07, "against": "the line of N_O(-1) in the same crystal", "shift_eV": {"r²SCAN": 0.55, "HSE06": 0.55, "PBEsol": 0.49}, "agreement_between_methods": "The three methods agree on the sign. They span 0.06 eV, or 11% of their mean size.", "parts_in_r²SCAN_eV": {"initial_state": 0.4, "screening": 0.15}, "alignment_and_images_included_in_r²SCAN_eV": -0.22, "reference_sites_in_r²SCAN": [{"neighbours": "4 Y at 2.21 to 2.29 Å", "Bader_charge_e": -1.88}]}, {"line": "Y 3d", "atom": "Y7", "which": "the Y whose bonds the defect changes most, or one of several such, which is on or near a site of its own, 2.4 Å from the nearest part of the defect", "neighbours_in_r²SCAN": "5 O at 2.24 to 2.38 Å, 1 N at 2.40 Å and 1 Si at 2.89 Å", "Bader_charge_in_r²SCAN_e": 2.12, "against": "the line of Y on the same kind of site in the perfect crystal", "shift_eV": {"r²SCAN": -1.09, "HSE06": -1.13, "PBEsol": -1.05}, "shift_from_the_mean_line_of_all_its_sites_eV": {"r²SCAN": -1.11, "HSE06": -1.16, "PBEsol": -1.07}, "agreement_between_methods": "The three methods agree on the sign. They span 0.08 eV, or 7% of their mean size.", "parts_in_r²SCAN_eV": {"initial_state": -0.71, "screening": -0.38}, "alignment_and_images_included_in_r²SCAN_eV": -0.44, "reference_sites_in_r²SCAN": [{"share": 0.25, "neighbours": "6 O at 2.28 Å", "Bader_charge_e": 2.21, "shift_from_the_mean_eV": 0.08}, {"is_this_atom's": true, "share": 0.75, "neighbours": "6 O at 2.25 to 2.33 Å", "Bader_charge_e": 2.2, "shift_from_the_mean_eV": -0.03}]}], "structure_in_r²SCAN": {"shape": "One Si lies between the sites, with 1 N at 1.72 Å, 2 O at 1.73 to 1.75 Å and 3 Y at 2.88 to 3.00 Å. One N lies on a 4-fold site of O, with 1 Si at 1.72 Å, 3 Y at 2.33 to 2.40 Å and 1 O at 2.81 Å. A 6-fold site of Y is empty, 1.33 Å from the Si and 1.97 Å from the N. Those two atoms are 1.72 Å apart. The empty site of Y is of kind 2 of 2, which has 6 O at 2.25 to 2.33 Å in the perfect crystal.", "largest_force_eV_per_Å": 0.03, "nearest_and_most_shifted_atoms": {"columns": "atom, x, y and z (Å from the defect's middle), Bader charge (e), and initial-state shift (eV; N 1s, O 1s, Si 2p and Y 3d) from its own site in the perfect crystal, or for one of the defect's own atoms from its reference", "rows": ["Si1 0.753 0.169 0.148 +1.82 -2.25", "N2 -0.886 0.625 0.380 -2.07 +0.40", "O3 1.248 0.612 -1.451 -1.59 +0.14", "O4 1.419 -1.396 0.578 -1.59 +0.13", "Y5 -2.438 2.103 -0.545 +2.18 -0.56", "Y6 -2.449 -0.507 1.729 +2.17 -0.77", "Y7 -0.117 2.140 2.073 +2.12 -0.71", "O8 -1.747 -1.840 -2.112 -1.42 -1.30", "O9 1.601 -2.280 -2.318 -1.43 -1.02", "O10 -1.416 -2.360 1.209 -1.43 -1.15", "Y11 2.774 2.158 -0.381 +2.12 -0.54", "Y12 2.681 -0.292 2.402 +2.14 -0.25", "O13 -1.460 0.689 3.396 -1.47 -0.51", "O14 -3.874 1.160 0.946 -1.47 -0.48", "O15 -1.460 3.658 0.835 -1.47 -0.46", "O16 3.979 0.691 0.888 -1.46 -0.45", "Y17 -2.504 -3.097 -0.545 +2.20 -0.90", "Y18 -0.248 -3.074 -3.160 +2.19 -0.73", "Y19 -2.548 -0.493 -3.547 +2.19 -0.66"]}, "references": {"N_O(-1)": "One N lies on a 4-fold site of O, with 4 Y at 2.21 to 2.29 Å.", "Si_Y(+1)": "One Si lies 0.36 Å from a 6-fold site of Y, with 4 O at 1.69 Å. The site of Y that holds Si is of kind 2 of 2, which has 6 O at 2.25 to 2.33 Å in the perfect crystal."}, "primitive_cell_Å": ["5.3045 5.3045 5.3045", "5.3045 -5.3045 -5.3045", "-5.3045 5.3045 -5.3045"], "supercell_matrix": [[-1, 1, 0], [0, -1, 1], [1, 2, 1]], "nearest_image_Å": 15}, "run_times": ["r²SCAN relaxation in VASP, with core levels and a triplet's single point, 3 runs (160 atoms): 1,226 to 1,727 s each on 16 vCPUs (AMD EPYC, Intel Xeon).", "r²SCAN relaxation of the perfect cell in VASP, with core levels and Bader charges (160 atoms): 566 s on 16 vCPUs (AMD EPYC).", "r²SCAN single point in VASP, and its Bader charges in critic2, 4 runs (160 atoms): 364 to 779 s each on 16 vCPUs (AMD EPYC, Intel Xeon).", "r²SCAN single points without a core hole and with each, in VASP, from a semilocal warm-up, 5 runs (160 atoms): 598 to 3,636 s each on 16 vCPUs (AMD EPYC, Intel Xeon).", "HSE06 single point without a core hole, in VASP, from a semilocal warm-up, 4 runs (160 atoms): 2,550 to 4,526 s each on 16 vCPUs (AMD EPYC, Intel Xeon).", "HSE06 single point with a core hole, in VASP, from a semilocal warm-up, 8 runs (160 atoms): 2,756 to 4,084 s each on 16 vCPUs (AMD EPYC, Intel Xeon).", "PBEsol single points without a core hole and with each, in VASP, from a semilocal warm-up, 5 runs (160 atoms): 494 to 1,552 s each on 16 vCPUs (AMD EPYC).", "PBEsol single point without a core hole, in VASP, from a semilocal warm-up (160 atoms): 256 s on 16 vCPUs (AMD EPYC)."]}